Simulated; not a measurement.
{"formula": "NiInTaSe3", "space_group": "P2_1/m", "property": "relaxed structure and formation energy", "method": {"name": "r²SCAN", "program": "dft", "known_error": "On compounds other than oxides and halides in our tests, it missed measured formation enthalpies by 0.06 eV per atom and volumes by 1.6% on average. Its competing phases and elements may have used any of our builds. Put on one zero, their energies agreed within 0.13 meV per atom in nine of ten, but about one magnetic run in fifty ended in another state."}, "notes": ["A learned potential took the relaxation's first steps, and DFT finished it. No distortion of lower symmetry was looked for, except any that an order of spins or orbitals brings, so the crystal may be unstable against one.", "The values with spin–orbit coupling rest on a further run, with no atom moved. All the others leave it out.", "The hull is built from a list of measured and predicted phases of these elements, in the same method. Most of those were relaxed by a learned potential and then loosely by DFT, which in a few left the potential's cell as it was.", "In our tests the cohesive energies of 22 transition metals missed by 0.4 eV per atom on average, and a compound carries its elements' errors in proportion.", "A label such as Se1 counts that element's sites, in the structure's order.", "Our list of phases has no other structure of this formula, so none was compared."], "caution": "Some of these results are doubtful; see the notes after them.", "values": {"formation_energy_eV_per_atom": -0.636, "energy_above_hull_meV_per_atom": 87, "cohesive_energy_eV_per_atom": 4.4, "band_gap_eV": 0.0, "states_at_fermi_level_per_eV_per_atom": 0.11, "unenhanced_sommerfeld_coefficient_mJ_per_K2_per_mol_of_atoms": 0.26, "density_g_per_cm3": 7.21, "volume_Å3_per_atom": 22.7, "magnetic_order": "none", "formation_energy_with_spin_orbit_eV_per_atom": -0.631, "band_gap_with_spin_orbit_eV": 0.0, "states_at_fermi_level_with_spin_orbit_per_eV_per_atom": 0.11, "dimensions_of_bonding": 3, "is_polar": false, "nearest_neighbours_Å": {"Ni–Se": 2.35, "Ta–Se": 2.5, "In–Se": 3.04}, "neighbours": {"Ni": "4 Se (1 at 2.35, 2 at 2.37 and 1 at 2.43 Å), 2 Ta at 2.68 Å and 2 Ni at 2.76 Å [NiSe₄ tetrahedron, angles 99 to 119°]", "In": "7 Se at 3.04 to 3.62 Å and 2 In at 3.60 Å [1 more Se at 4.24 Å]", "Ta": "6 Se at 2.50 to 2.75 Å, 2 Ni at 2.68 Å and 2 Ta at 3.60 Å [TaSe₆ octahedron, angles 76 to 107°]", "Se1": "3 Ni (2 at 2.37 and 1 at 2.43 Å), 1 Ta at 2.50 Å and 3 In (1 at 3.22 and 2 at 3.62 Å)", "Se2": "1 Ni at 2.35 Å, 2 Ta at 2.57 Å and 2 In at 3.43 Å", "Se3": "3 Ta (2 at 2.70 and 1 at 2.75 Å) and 2 In at 3.04 Å"}, "shortest_distances_of_other_pairs_Å": {"In–Ta": 3.86}, "lowest_mixture_of_other_formulas": [{"formula": "Ta2NiSe5", "space_group": "Cmcm", "share_of_atoms": 0.533, "formation_energy_eV_per_atom": -0.844, "structure_is_from": "the Materials Project"}, {"formula": "InSe", "space_group": "P6_3/mmc", "share_of_atoms": 0.333, "formation_energy_eV_per_atom": -0.682, "structure_is_from": "the Materials Project"}, {"formula": "TaNi3", "space_group": "I4/mmm", "share_of_atoms": 0.133, "formation_energy_eV_per_atom": -0.341, "structure_is_from": "the Materials Project"}], "energy_above_that_mixture_meV_per_atom": 87}, "structure": {"cell": {"a": 8.233, "b": 3.597, "c": 9.888, "beta": 111.49}, "sites": [["Ni", "2e", 0.0248, 0.25, 0.1117], ["In", "2e", 0.4654, 0.25, 0.7939], ["Ta", "2e", 0.9649, 0.25, 0.6844], ["Se", "2e", 0.1765, 0.25, 0.942], ["Se", "2e", 0.2649, 0.25, 0.3334], ["Se", "2e", 0.8344, 0.25, 0.3858]], "relaxed_in": "r²SCAN", "before_relaxation": {"source": "a calculated one from the Alexandria database", "space_group": "P2_1/m", "cell": {"a": 8.294, "b": 3.612, "c": 9.946, "beta": 111.46}, "sites": [["Ni", "2e", 0.0214, 0.25, 0.1081], ["In", "2e", 0.4717, 0.25, 0.7955], ["Ta", "2e", 0.9686, 0.25, 0.6851], ["Se", "2e", 0.1816, 0.25, 0.9435], ["Se", "2e", 0.2609, 0.25, 0.3313], ["Se", "2e", 0.8341, 0.25, 0.3875]]}}, "notes_on_the_results": {"notes": ["The states at the Fermi level are averaged over about 0.1 eV. Its bands overlap so little that this average may be what gives it most of them, so they and the Sommerfeld coefficient are only rough.", "Through its 4 Se, Ni shares edges with 2 Ni, 3 In and 2 Ta, and corners with 2 Ni (Ni–Se–Ni 99°), 5 In and 1 Ta. Through its 7 Se, In shares faces with 2 In and 1 Ta, edges with 3 Ni, 2 In and 1 Ta, and corners with 5 Ni and 8 Ta. Through its 6 Se, Ta shares a face with 1 In, edges with 2 Ni, 1 In and 4 Ta, and corners with 1 Ni and 8 In.", "The formation energy is relative to ferromagnetic fcc Ni, tetragonal In, bcc Ta and trigonal Se.", "No lower state came from starting with parallel or opposed spins.", "It has no gap, as the valence and conduction bands overlap, by at least 0.05 eV.", "With spin–orbit coupling it has no gap, as the valence and conduction bands overlap by at least 0.06 eV. Without it there is none, as they overlap by at least 0.05 eV. The two overlaps come from different k-points, so a change in them needn't all be the coupling's.", "Its bands, in r²SCAN, touch or overlap only slightly, and that functional can close a real gap."]}, "run_times": {"relaxation_and_ground_state": ["The learned potential PET-OMat, first guess at the structure, which DFT may not use (12 atoms): 12 s on 4 vCPUs (Intel Xeon).", "r²SCAN single point, 5 runs (12 atoms): from 18 s (120 k-points, light settings) to 23 s (40 k-points, spin-polarised) on 4 vCPUs (AMD EPYC), summing to 99 s.", "r²SCAN single point, 8 runs (spin-polarised, light settings): from 9 s (12 atoms, 120 k-points) to 29 s (24 atoms, 60 k-points) on 16 vCPUs (AMD EPYC), summing to 2.4 min.", "r²SCAN relaxation, 2 runs (12 atoms): 21 s (144 k-points, 10 steps) and 22 s (320 k-points, 4 steps) on 16 vCPUs (AMD EPYC).", "r²SCAN single point with band energies, 3 runs (12 atoms, 168 k-points): from 9 s (bands at 42 k-points) to 23 s (bands at 253 k-points) on 16 vCPUs (AMD EPYC), summing to 42 s.", "r²SCAN single point with density of states (12 atoms, 70 k-points, 560-point k-mesh for the density of states): 18 s on 16 vCPUs (AMD EPYC).", "r²SCAN+SOC single point with density of states (12 atoms, 70 k-points, 560-point k-mesh for the density of states): 3.9 min on 16 vCPUs (AMD EPYC).", "r²SCAN+SOC single point with band energies (12 atoms, 70 k-points, bands at 13 k-points): 13 s on 16 vCPUs (AMD EPYC).", "Together these used 2.3 vCPU-hours."]}}